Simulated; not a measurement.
{"formula": "Y2WO6", "space_group": "P2/c", "property": "quasiparticle band gap", "method": {"name": "G₀W₀ from r²SCAN, without phonons or spin–orbit coupling, but for the values that name the coupling", "program": "dft", "known_error": "In our tests on 47 oxides of early transition metals, G₀W₀ from r²SCAN was nearly always too wide: by 0.3 eV on average against ten band gaps, and by 1.2 against 37 edges of absorption. With Ti, V or Cr that is probably partly because our basis is incomplete."}, "notes": ["For the gap with spin–orbit coupling, each band edge is moved as the coupling moves it in r²SCAN.", "Excitons absorb light below this gap: by some tens of meV in a covalent semiconductor, by up to several tenths of an eV in an oxide, and by 1 to 4 eV where molecular ions or separate groups, such as NO₂⁻ or VO₄³⁻, hold them.", "The DFT code gives the quasiparticle levels, and our own scripts extrapolate them in plane waves and k-points and interpolate them onto a denser mesh of k-points.", "Coordinates of k are in the reciprocal axes of the conventional cell."], "caution": "Some of these results are doubtful; see the notes after them.", "values": {"band_gap_eV": 5.26, "gap_type": "indirect, but nearly direct", "valence_top_at": "zone-boundary point k = (0.5, 0, 0)", "conduction_bottom_at": "zone-boundary point k = (0.5, 0, −0.5)", "least_direct_gap_eV": 5.3, "least_direct_gap_at": "zone-boundary point k = (0.5, 0, 0)", "numerical_error_eV": 0.07, "quasiparticle_weight_at_valence_top": 0.76, "quasiparticle_weight_at_conduction_bottom": 0.8, "gap_between_the_same_states_in_r²SCAN_eV": 3.77, "gap_between_the_same_states_with_bare_exchange_eV": 13.9, "band_gap_with_spin_orbit_eV": 5.2, "gap_type_with_spin_orbit": "direct, or nearly so", "conduction_bottom_with_spin_orbit_at": "zone-boundary point k = (0.5, 0, 0)", "least_direct_gap_with_spin_orbit_eV": 5.2}, "structure": {"cell": {"a": 7.621, "b": 5.339, "c": 11.363, "beta": 104.45}, "sites": [["Y", "2e", 0, 0.182, 0.25], ["Y", "2f", 0.5, 0.2374, 0.25], ["Y", "4g", 0.2985, 0.3113, 0.9222], ["W", "4g", 0.221, 0.2469, 0.613], ["O", "4g", 0.0094, 0.1418, 0.8883], ["O", "4g", 0.1346, 0.3482, 0.4525], ["O", "4g", 0.2103, 0.4872, 0.2281], ["O", "4g", 0.2849, 0.037, 0.7712], ["O", "4g", 0.3516, 0.0208, 0.0702], ["O", "4g", 0.437, 0.4627, 0.6036]], "relaxed_in": "r²SCAN", "starting_structure": "a calculated one from the Materials Project"}, "ground_state": {"method": "r²SCAN", "program": "dft", "energy_above_hull_meV_per_atom": 0, "band_gap_eV": 3.76, "band_gap_with_spin_orbit_eV": 3.71, "magnetic_order": "none"}, "notes_on_the_results": {"notes": ["At their nearest, the two edges' k-points lie 0.29 Å⁻¹ apart.", "Other k-points, in another valley or along a flat band, lie so near an edge in energy that whether the gap is direct is too close to tell. Taken at face value, the valence band is 0.03 eV lower at a point near k = (0.5, 0.2, −0.17) than at the zone-boundary point k = (0.5, 0, 0), and the conduction band is 0.02 eV higher at Γ than at the zone-boundary point k = (0.5, 0, −0.5).", "In r²SCAN the conduction-band bottom is at a point near k = (0, 0.13, 0), where G₀W₀'s band is too near its own bottom to tell which is lower.", "On 18 k-points, with the screening and the empty bands cut off at 100 eV, G₀W₀'s gap is an unconverged 5.09 eV. Extrapolating the mesh, from 9 and 18 points, changes that by −0.01 eV. Extrapolating the basis, by runs with harder PAW files and cutoffs of up to 260 eV on a coarser mesh, and by a remainder that is fitted to higher cutoffs in small cells, changes it by +0.18 eV. An edge lies between the mesh's points, where the correction is interpolated. The numerical error is about ±0.07 eV, mostly from the basis."]}, "run_times": {"this_property": ["G₀W₀@r²SCAN quasiparticle energies with their ground state, 2 runs (36 atoms): 51 s (9 k-points, 1,161 bands, 100 eV screening cutoff) and 71 s (2 k-points, 2,327 bands, 165 eV screening cutoff) on 16 vCPUs (AMD EPYC).", "G₀W₀@r²SCAN quasiparticle energies with their ground state, 2 runs (36 atoms): 67 s (18 k-points, 1,161 bands, 100 eV screening cutoff) and 1.9 min (2 k-points, 4,434 bands, 260 eV screening cutoff) on 60 vCPUs (AMD EPYC).", "G₀W₀@r²SCAN quasiparticle energies with their ground state, 2 runs (36 atoms, 2 k-points): 43 s (1,161 bands, 100 eV screening cutoff) and 1.7 min (1,266 bands, 105 eV screening cutoff) on 4 vCPUs (AMD EPYC).", "r²SCAN single point with band energies (36 atoms, 18 k-points, bands at 8 k-points): 9 s on 16 vCPUs (AMD EPYC).", "r²SCAN single point with band energies (36 atoms, 18 k-points, bands at 2 k-points): 16 s on 4 vCPUs (AMD EPYC).", "r²SCAN+SOC single point with band energies (36 atoms, 18 k-points, with a search for the band edges over many further k-points): 39 s on 16 vCPUs (AMD EPYC).", "Together these used 4.0 vCPU-hours."]}}